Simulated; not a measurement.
{"formula": "LiAlSe2", "space_group": "Pna2_1", "property": "second-order optical susceptibility", "method": {"name": "r²SCAN perturbation theory to third order, for the electrons at low frequency with the ions held", "program": "The DFT code, with our own scripts for the figures over directions", "known_error": "In our tests on 17 crystals with gaps over 1.5 eV in r²SCAN, a main entry was typically 15% from the one measured with infrared light and at worst 3 times it, in NaNO₂, and small entries were far rougher."}, "notes": ["The response has local fields but no excitons, and keeps r²SCAN's own gap, which is about 3.8 eV on its k-mesh, though a mesh can miss the band edges.", "d is half of χ⁽²⁾, in Voigt's notation with x, y and z along a, b and c. Symmetry, and Kleinman's at low frequency, gives the entries that aren't listed, and all change sign in the inverted crystal.", "A powder's d is Kurtz and Perry's root mean square over orientations, which ignores phase matching. The largest d is a size, without its sign.", "The remaining notes are on the crystal's structure and ground state.", "The gap in r²SCAN is typically 20 to 30% too narrow, by our tests."], "values": {"powder_d_pm_per_V": 3.45, "largest_d_with_pump_and_harmonic_polarised_alike_pm_per_V": 5.58, "light_polarised_for_that_d": "along c", "d_pm_per_V": {"d33": 5.58, "d31": -3.54, "d32": -3.2}, "refractive_indices_for_light_polarised": {"along a": 2.141, "along b": 2.112, "along c": 2.148}, "miller_ratio_pm_per_V": 0.077}, "structure": {"cell": {"a": 6.855, "b": 8.284, "c": 6.563}, "sites": [["Li", "4a", 0.0865, 0.1221, 0], ["Al", "4a", 0.0733, 0.626, 0.0037], ["Se", "4a", 0.0644, 0.616, 0.3692], ["Se", "4a", 0.0943, 0.1369, 0.39]], "relaxed_in": "r²SCAN", "starting_structure": "a measured one from the Crystallography Open Database"}, "ground_state": {"method": "r²SCAN", "program": "dft", "energy_above_hull_meV_per_atom": 0, "magnetic_order": "none"}, "notes_on_the_results": {"notes": ["Miller's ratio is the powder's d over the cube of the mean linear susceptibility. The run bounds its own numerical error at 0.01 pm/V in an entry of d."]}, "run_times": {"this_property": ["r²SCAN DFPT Raman tensors and χ⁽²⁾ with their ground state (16 atoms, 18 k-points, 48-point k-mesh for the density and further k-points of its own for the field's response): 1.9 min on 16 vCPUs (AMD EPYC 9R45)."]}}